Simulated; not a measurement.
{"formula": "Gd2OSe2", "space_group": "Pnma", "property": "surface energy and band edges", "of": {"face": "(1 0 1)", "termination": "Se (out of GdSe2), with GdSe (out of GdSe2) at 1.24 Å and GdSe at 2.29 Å beneath it as cut"}, "method": {"name": "r²SCAN on a slab, with HSE06 for the band edges that are marked so", "program": "dft", "known_error": "Magnets with a gap are untested, and on ten faces of other crystals ionisation energies were on average 0.8 eV too low in r²SCAN and 0.4 eV off in HSE06, and up to 1.7 and 1.1 too low."}, "notes": ["The slab was started in the crystal's magnetic order, and no other was tried at the face.", "The band edges are the crystal's own, and leave out the face's states in the gap.", "The moments are sizes, for each element's outermost atoms, however deep those lie. Each is within a sphere whose radius is about 0.4 of its atom's shortest bond, so a change in that bond at the face changes the value by that alone.", "The cut isn't flat, but goes round some atoms.", "The cut breaks 14.3 Gd–Se (2.96 to 3.13 Å) bonds per nm², for the two new faces together.", "The slab's atoms weren't shaken in DFT, so any distortion that orders the orbitals at the face may have been missed. In our tests with a U on six faces whose ions have a choice of orbitals, shaking lowered two surface energies, by 12 and 23%.", "The slab is bare and stoichiometric. A learned potential (PET-OMat, with Tb for Gd) chose its cut and starting positions, from which r²SCAN relaxed it, with its middle held. A reconstruction may have been missed.", "The remaining notes are on the crystal's structure and ground state.", "The gap in r²SCAN is typically 20 to 30% too narrow, by our tests.", "r²SCAN can choose the wrong magnetic order, or give one to a crystal that really has none."], "structure": {"cell": {"a": 16.209, "b": 3.962, "c": 7.074}, "sites": [["Gd", "4c", 0.0387, 0.25, 0.198], ["Gd", "4c", 0.1609, 0.25, 0.7593], ["O", "4c", 0.0304, 0.25, 0.8726], ["Se", "4c", 0.3196, 0.25, 0.5513], ["Se", "4c", 0.4012, 0.25, 0.0116]], "relaxed_in": "r²SCAN", "starting_structure": "a measured one from the Crystallography Open Database", "slab": {"atoms": 60, "thickness_A": 19.4, "surface_cell": {"a": 3.96, "b": 17.69, "gamma": 90.0}}}, "values": {"surface_energy_J_per_m2": 0.58, "ionisation_energy_eV": 6.05, "electron_affinity_eV": 4.08, "ionisation_energy_hse06_eV": 6.37, "electron_affinity_hse06_eV": 3.86, "gap_at_face_eV": 1.36, "filled_surface_states_above_valence_top_eV": 0.51, "empty_surface_states_below_conduction_bottom_eV": 0.1, "tensile_surface_stress_averaged_over_directions_N_per_m": 0.0, "outer_atoms_move_out_from_slab_middle_A": {"Se": -0.16}, "moment_within_spheres_of_topmost_atoms_μB": {"Gd": 6.82}, "their_moment_within_spheres_in_the_crystal_μB": {"Gd": 6.85}}, "ground_state": {"method": "r²SCAN", "program": "dft", "energy_above_hull_meV_per_atom": 0, "magnetic_order": "antiferromagnetic"}, "notes_on_the_results": {"notes": ["The remaining notes are on the crystal's structure and ground state.", "An estimate puts this formula's other structure higher. It rests on a stored DFT result in the DFT code's r²SCAN+rVV10, shifted by a fit to the scale of the DFT code's r²SCAN. Only the shift depends on a structure that a learned potential relaxed."]}, "run_times": {"this_property": ["The learned potential PET-OMat, first guess at the structure, which DFT may not use (20 atoms): 11 s on 4 vCPUs (Intel Xeon).", "The learned potential PET-OMat, screening and relaxations of candidate slabs, 4 runs: from 71 s (at most 96 atoms, 1 face) to 3.8 min (at most 96 atoms, 13 faces) on 16 vCPUs, summing to 8.1 min.", "r²SCAN relaxation in a fixed cell, 6 runs (spin-polarised, cell with vacuum): from 40 s (20 atoms, 15 k-points, 5 steps) to 3.2 min (60 atoms, 5 k-points, 7 steps) on 16 vCPUs, summing to 9.6 min.", "r²SCAN single point, 11 runs (spin-polarised): from 16 s (20 atoms, 36 k-points) to 2.6 min (60 atoms, 12 k-points, cell with vacuum) on 16 vCPUs (AMD EPYC), summing to 11 min.", "r²SCAN single point (20 atoms, 8 k-points, spin-polarised, cell with vacuum): 32 s on 4 vCPUs (Intel Xeon).", "r²SCAN single point with band energies, 3 runs (spin-polarised, cell with vacuum): from 2.8 min (40 atoms, 18 k-points, bands at 26 k-points) to 7.2 min (60 atoms, 12 k-points, bands at 21 k-points) on 16 vCPUs (AMD EPYC), summing to 14 min.", "r²SCAN single point with band energies (20 atoms, 18 k-points, bands at 1 k-point, spin-polarised): 25 s on 4 vCPUs (AMD EPYC).", "HSE06 single point, 4 runs (spin-polarised): from 62 s (20 atoms, 18 k-points) to 4.8 min (40 atoms, 4 k-points, cell with vacuum) on 16 vCPUs (AMD EPYC), summing to 11 min.", "Together these used 14 vCPU-hours.", "These runs were for 3 cuts of its faces together."]}}